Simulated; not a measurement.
{"formula": "In4As3P", "space_group": "Pmm2", "property": "point defect", "of": {"defect": "O on As's site", "site": ["As", "2g", 0, 0.2536, 0.7538]}, "method": {"name": "r²SCAN+rVV10 supercell at one k-point, searched from several starting structures in PBEsol, corrected for its size, and set against HSE06's band edges", "program": "VASP 6.6.1, with our DFT code for the band edges and the permittivity, and pydefect 0.10.1 for the correction", "known_error": "Twenty donors' levels were 0.15 eV from measured ones on average, but the seven deeper than 0.1 eV were 0.4 off and the worst 1.4; formation energies were 0.5 eV off for Schottky and Frenkel pairs, nearly all in halides, and a like calculation of neutral oxygen vacancies was 0.8 eV off."}, "notes": ["O₂ is taken as no richer than at 1000 K and 1 bar, and all else is at 0 K."], "caution": "Some of these results are doubtful; see the notes after them.", "structure": {"cell": {"a": 4.264, "b": 8.531, "c": 6.032}, "sites": [["In", "1a", 0, 0, 0], ["In", "1b", 0, 0.5, 0.0151], ["In", "2h", 0.5, 0.2559, 0.4998], ["As", "1c", 0.5, 0, 0.2544], ["As", "2g", 0, 0.2536, 0.7538], ["P", "1d", 0.5, 0.5, 0.2532]], "relaxed_in": "r²SCAN+rVV10", "starting_structure": "a calculated one from the Materials Project"}, "values": {"host_band_gap_eV": 0.64, "stable_charges": [1, 0], "transition_levels": [{"charges": "+1/0", "above_valence_band_eV": 0.63, "below_conduction_band_eV": 0.0, "kind": "shallow donor"}], "formation_energy_with_fermi_level_at_valence_band_top_eV": {"+1": 1.21, "0": 1.84}, "formation_energy_with_fermi_level_in_mid_gap_eV": 1.52, "growth_for_these_energies": {"favours_the_defect": "most", "chemical_potentials_from_elements_at_0_K_eV": {"O": -3.3, "As": -0.72}, "in_equilibrium_with": ["elemental In", "solid InP from the Materials Project", "solid In₂O(PO₄) from the Materials Project"]}}, "ground_state": {"method": "r²SCAN+rVV10", "program": "our DFT code", "energy_above_hull_meV_per_atom": 2, "magnetic_order": "none"}, "notes_on_the_results": {"notes": ["Charges from +1 to −1 were calculated, in a supercell of 48 atoms whose images lie 10.4 Å apart. There, at one mean-value k-point, away from Γ, VASP relaxed nine defect structures with PBEsol, and then, with r²SCAN+rVV10, the best at each charge that the defect held. A relaxation stops, often at its first step in the second functional, once it is predicted to gain under 4 meV more in the first or 8 meV in the second, and that gain is counted. One that runs out of steps may have up to 50 meV left. The size correction (after Kumagai and Oba) uses a static permittivity of 13.7 to 14.4 by axis, from our DFT code's perturbation theory with r²SCAN. That functional gives this crystal a direct gap of only 0.36 eV, so the permittivity is a rough one, from a coarse k-mesh that avoids the points of high symmetry. Of two sites it is on the one that is lowest at a charge of +1, by 0.07 eV in PBEsol. Its other charges were started only there, and on another site its levels may differ.", "Aligned by the mean electrostatic potential, HSE06's valence-band top lies 0.16 eV below r²SCAN+rVV10's, and its conduction-band bottom 0.14 eV above r²SCAN+rVV10's, whose gap is 0.33 eV with the supercell's settings. Unless it is said below, a deep level stays put while those edges move, so its depth changes by that edge's shift.", "The level (+1/0) is shallow: no deeper state of its electron was found by a search that began in PBEsol, and a hydrogen-like model with a calculated band mass of 0.057 free-electron masses binds it by under 0.01 eV.", "At a charge of +1, it has 4 In at 2.34 Å, where As had 4 In at 2.63 Å.", "These energies put the crystal 2 meV per atom above its competing phases of other formulas, which is within the functional's error, so it is taken as level with them, which narrows the chemical potentials' range or fixes them.", "With the Fermi level at the valence-band top, the formation energy is 3.18 eV at a charge of −1. By these runs that charge is never stable, and in a larger cell the defect may not keep it.", "With so narrow a gap in r²SCAN the bands are far from parabolic, so the band mass is rough, and so is a shallow level's depth. Only the nearest neighbours are listed, so longer bonds may be left out.", "The remaining notes are on the crystal's structure and ground state.", "In r²SCAN+rVV10, a gap as narrow as this crystal's is often half the real one, or less."]}, "run_times": {"this_property": ["Our DFT code, r²SCAN single point, 2 runs (8 atoms): 10 s (54 k-points) and 20 s (180 k-points) on 4 vCPUs (AMD EPYC).", "Our DFT code, r²SCAN single point with band energies (8 atoms, 108 k-points, bands at 135 k-points): 10 s on 16 vCPUs (AMD EPYC).", "Our DFT code, r²SCAN single point with band energies, 3 runs (8 atoms, 108 k-points): from 10 s (bands at 4 k-points) to 14 s (bands at 17 k-points) on 4 vCPUs (AMD EPYC), summing to 35 s.", "Our DFT code, HSE06 single point with band energies (8 atoms, 108 k-points, bands at 3 k-points): 2.3 min on 16 vCPUs (AMD EPYC).", "Our DFT code, r²SCAN DFPT permittivity and Born charges with their ground state (8 atoms, 54 k-points): 87 s on 16 vCPUs (AMD EPYC).", "Our DFT code, r²SCAN DFPT Γ-point phonons with their ground state (8 atoms, 54 k-points): 7.7 min on 16 vCPUs (AMD EPYC).", "pydefect, finite-size charge corrections, 9 runs: 2 to 3 s each on 4 vCPUs (AMD EPYC), summing to 22 s.", "Its runs, timed or not, include those on the perfect crystal, and any on an element, but not those behind its hull of competing phases."]}}